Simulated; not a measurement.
{"formula": "Cu2MnSnTeSe3", "space_group": "Cm", "property": "refractive index and optical absorption", "method": {"name": "r²SCAN+rVV10 by independent particles, moved to HSE06's gap, without excitons, local fields, phonons or spin–orbit coupling", "program": "dft", "known_error": "We have no test on magnets, and in our tests on 54 other crystals with direct gaps over 1.2 eV, it missed the refractive index measured below the gap by 3% on average."}, "notes": ["HSE06 can hold up moments and open a false gap in a compound that is really a metal, as many with one d electron or a mixed valence are.", "The onsets share the error of HSE06's gap. In our tests on 44 magnetic insulators of 3d metals, HSE06 missed the measured gap, mostly an edge of absorption, by 0.7 eV on average, and was usually too wide.", "The remaining notes are on the crystal's structure and ground state.", "r²SCAN+rVV10 can choose the wrong magnetic order, or give one to a crystal that really has none."], "caution": "The crystal's structure or ground state is in some doubt; see the notes after the results.", "values": {"refractive_index_at_long_wavelengths": 3.23, "electronic_permittivity": 10.4, "refractive_index_at_589_nm": 3.08, "refractive_index_at_589_nm_by_polarisation": {"at 23° from c": 2.87, "at 15° from b": 2.88, "at 60° from a": 3.45}, "birefringence_at_long_wavelengths": 0.244, "birefringence_at_589_nm": 0.585, "abbe_number": null, "onset_of_direct_absorption_at_1_per_μm_eV": 0.86, "onset_above_band_gap_eV": 0.03, "onset_of_direct_absorption_at_10_per_μm_eV": 1.55, "direct_absorption_at_589_nm_per_μm": 21, "efficiency_of_an_ideal_solar_cell_0.5_μm_thick_by_direct_absorption_percent": 26.2}, "structure": {"cell": {"a": 8.263, "b": 8.247, "c": 7.08, "beta": 125.23}, "sites": [["Cu", "4b", 0, 0.2373, 0], ["Mn", "2a", 0.5012, 0, 0.5307], ["Sn", "2a", 0.0159, 0, 0.5142], ["Te", "2a", 0.6082, 0, 0.2331], ["Se", "2a", 0.1284, 0, 0.241], ["Se", "4b", 0.1432, 0.2508, 0.7851]], "relaxed_in": "r²SCAN+rVV10", "starting_structure": "a calculated one from the Open Quantum Materials Database"}, "ground_state": {"method": "r²SCAN+rVV10", "program": "dft", "energy_above_hull_meV_per_atom": 41, "magnetic_order": "antiferromagnetic"}, "notes_on_the_results": {"notes": ["Every transition is moved up by 0.64 eV, which makes the least direct gap 0.83 eV, as in HSE06. That is also its band gap.", "The transition across r²SCAN+rVV10's least direct gap is allowed: its Kane energy 2|p|²/m is 1.07 eV, as a mean over polarisations.", "Some polarisation reaches 1 per μm at 0.83 eV, and at 0.95 eV all of them do, a spread of 0.12 eV. The first polarisation lies at 38° from c and the last nearly perpendicular to the bc plane, 89° apart.", "Up to 8 eV, the mean ε₂, smoothed, has peaks of 6.5 at 2.0 eV, 8.9 at 3.0 eV and 8.3 at 4.8 eV.", "Light of 589 nm lies above the direct gap, so the index there is the real part of a complex one, which we haven't tested and which can change fast with the wavelength. The mean index doesn't rise from 656 nm to 486, where it is 3.40 and 3.20, so it has no Abbe number.", "Sunlight (AM1.5G) offers 52.8 mA/cm² above the band gap of 0.83 eV, of which a film 500 nm thick on a mirror, with no reflection at its front, absorbs 52.1. With only the radiative loss of a perfect absorber with that gap, a film's efficiency would be 26.2%. That is as uncertain as the absorption near the edge.", "The shift exceeds the gap that it corrects, so the strength of the absorption near the edge is uncertain. Where that absorption is strong, the index is uncertain too, even at long wavelengths. In a magnet one shift for all transitions is crude, and those within an ion's own shell, which colour many such crystals, are missing. If p, d or f levels of Te form a band edge, spin–orbit coupling mixes them, which can shrink the spread between polarisations.", "The remaining notes are on the crystal's structure and ground state.", "The ground state's band edges weren't searched for again with spin–orbit coupling, so its gap with that may be too wide.", "Calculated moments can open a gap as narrow as this crystal's in one that is really a metal, as r²SCAN's do in TaSe₂, though a real gap may also be wider."]}, "run_times": {"this_property": ["HSE06 single point with band energies, 2 runs (16 atoms, 24 k-points, spin-polarised): 2.8 min (bands at 3 k-points) and 3.2 min (bands at 7 k-points) on 16 vCPUs (AMD EPYC).", "PBEsol+U single point, 2 runs (16 atoms, 8 k-points, spin-polarised): 19 to 22 s each on 4 vCPUs (AMD EPYC).", "PBEsol+U search for the lowest filling of the orbitals (16 atoms, 8 k-points, spin-polarised, light settings): 28 s on 4 vCPUs (AMD EPYC).", "HSE06 single point with band energies (16 atoms, 24 k-points, bands at 3 k-points, spin-polarised): 15 min on 16 vCPUs (AMD EPYC).", "r²SCAN+rVV10 single point with independent-particle optics, 2 runs (16 atoms, 210 k-points, spin-polarised): 7.2 min (1 k-point for the optics, 31 empty bands) and 1.9 h (83 empty bands) on 16 vCPUs (AMD EPYC).", "Together these used 39 vCPU-hours."]}}